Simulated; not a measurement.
{"series": "The size of B on a site of Si in metals", "what_changes": "the host", "about": "These values are gathered from the members' own records, and the series may have further members that aren't given here. A pair of members is compared in the methods that have both. The methods disagree on it if two put it in opposite orders, each by more than any stated margin, and it's otherwise too close to tell if one is within that margin. Signs are counted likewise. A percentage is null where the mean size is within the margin. Agreement between methods doesn't show that they're right.", "quantities": [{"quantity": "the relaxation volume, in Å³", "methods_and_checks": ["Plane-wave PAW DFT, from supercells' stresses, with each method on its own lattice. On about 4×4×4 k-points the main method (PBEsol, or RPBE in Fe, Co and Ni) missed 63 measured volumes of solutes and vacancies in elemental metals by just over 25% of their mean size on average, with every clear sign right, which narrowly fails a mark that was set beforehand. It was worst in iron and for both vacancies that were checked, whose contractions came out about twice the measured ones. No compound was checked. The series' departures from straight lines depend on the k-mesh, and are unsure."], "members": [{"member": "B20 CoSi", "PBEsol": -4.9, "r²SCAN": -3.3, "RPBE": -4.9}, {"member": "C11b MoSi2", "PBEsol": -5.7, "r²SCAN": -5.7, "RPBE": -6.0}, {"member": "C54 TiSi2", "PBEsol": -5.8, "r²SCAN": -5.7, "RPBE": -6.2}, {"member": "fluorite-type CoSi2", "PBEsol": -5.6, "r²SCAN": -5.4, "RPBE": -5.8}, {"member": "fluorite-type NiSi2", "PBEsol": -8.3, "r²SCAN": -8.3, "RPBE": -8.9}, {"member": "orthorhombic NiSi", "PBEsol": -6.2, "r²SCAN": -6.4, "RPBE": -6.8}], "agreement": {"margin": 0.7, "all methods": {"on_each_member's_sign": {"agree": 6, "disagree": 0}, "on_each_pair's_order": {"agree": 8, "disagree": 0, "too_close_to_tell": 7}}, "r²SCAN against PBEsol": {"on_each_member's_sign": {"agree": 6, "disagree": 0}, "on_each_pair's_order": {"agree": 8, "disagree": 0, "too_close_to_tell": 7}, "mean_difference": 0.283, "mean_absolute_difference_as_percent_of_the_mean_size": 5.8, "mean_absolute_difference_in_changes_between_members_as_percent_of_their_mean_size": 51.3}, "RPBE against PBEsol": {"on_each_member's_sign": {"agree": 6, "disagree": 0}, "on_each_pair's_order": {"agree": 8, "disagree": 0, "too_close_to_tell": 7}, "mean_difference": -0.35, "mean_absolute_difference_as_percent_of_the_mean_size": 5.8, "mean_absolute_difference_in_changes_between_members_as_percent_of_their_mean_size": 22.8}}}]}